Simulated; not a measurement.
{"formula": "SrZnF4", "space_group": "P2_1/c", "property": "refractive index and optical absorption", "method": {"name": "r²SCAN by independent particles, moved to HSE06's gap, without excitons, local fields, phonons or spin–orbit coupling", "program": "dft", "known_error": "In our tests on 54 crystals with direct gaps over 1.2 eV, it missed the refractive index measured below the gap by 3% on average, while Abbe numbers were about a quarter too high, and absorption near the edge was often only half the measured."}, "notes": ["The onsets rest on HSE06's gap, which is too narrow in such halides, and leave out excitons, which lower a real edge and so take back part of that error. In our tests on five, that gap lay from 1.5 eV under the measured edge of absorption to 0.3 above it.", "The remaining notes are on the crystal's structure and ground state.", "The gap of a halide in r²SCAN is typically 25 to 35% too narrow, by our tests."], "caution": "The crystal's structure or ground state is in some doubt; see the notes after the results.", "values": {"refractive_index_at_long_wavelengths": 1.48, "electronic_permittivity": 2.2, "refractive_index_at_589_nm": 1.49, "refractive_index_at_589_nm_by_polarisation": {"at 39° from c": 1.48, "at 44° from a": 1.49, "along b": 1.5}, "birefringence_at_long_wavelengths": 0.015, "birefringence_at_589_nm": 0.016, "abbe_number": 96, "onset_of_direct_absorption_at_1_per_μm_eV": 8.15, "onset_above_band_gap_eV": 1.0, "onset_of_direct_absorption_at_10_per_μm_eV": 8.71, "direct_absorption_at_589_nm_per_μm": 0, "efficiency_of_an_ideal_solar_cell_0.5_μm_thick_by_direct_absorption_percent": 0.0}, "measured": ["Measured on SrZnF4 (I41/a): refractive index 1.455 (at 589 nm).", "Measured on SrZnF4 (I41/a): refractive index 1.455 (at 589 nm, in the basal plane).", "Measured on SrZnF4 (I41/a): refractive index 1.455 (at 589 nm, mean index of uniaxial crystal)."], "structure": {"cell": {"a": 5.372, "b": 5.622, "c": 5.48, "beta": 94.97}, "sites": [["Sr", "2a", 0, 0, 0], ["Zn", "2d", 0.5, 0, 0.5], ["F", "4e", 0.1862, 0.1418, 0.3931], ["F", "4e", 0.3426, 0.7027, 0.2697]], "relaxed_in": "r²SCAN", "starting_structure": "a calculated one from the Alexandria database"}, "ground_state": {"method": "r²SCAN", "program": "dft", "energy_above_hull_meV_per_atom": 52, "magnetic_order": "none"}, "notes_on_the_results": {"notes": ["Every transition is moved up by 1.69 eV, which makes the least direct gap 7.27 eV, as in HSE06. The band gap in HSE06 is 7.15 eV, and without phonons nothing is absorbed between the two.", "The transition across r²SCAN's least direct gap, at Γ, is forbidden or nearly so: its Kane energy 2|p|²/m is under 0.01 eV. The first transition at that point whose mean Kane energy is 1 eV or more lies 0.92 eV higher.", "Direct absorption that is under 1 per μm, but can still matter in a thick piece, begins at the least direct gap of 7.27 eV.", "Some polarisation reaches 1 per μm at 7.93 eV, and at 8.41 eV all of them do, a spread of 0.48 eV. The first polarisation lies at 18° from c and the last along a, 67° apart.", "Up to 14 eV, the mean ε₂, smoothed by 0.1 eV, has a peak of 1.8 at 13.0 eV.", "The remaining notes are on the crystal's structure and ground state.", "Another structure of this formula, one built by analogy with a form of BaZnF₄, in space group Cmc2_1, lies 37 meV per atom below the crystal.", "Another structure of this formula, a measured one (COD 1529059) in space group I4_1/a, lies 35 meV per atom below the crystal."]}, "run_times": {"this_property": ["HSE06 single point with band energies (12 atoms, 36 k-points, bands at 7 k-points): 15 s on 16 vCPUs (Intel Xeon).", "r²SCAN single point with independent-particle optics (12 atoms, 96 k-points, 48-point k-mesh for the optics, 99 bands, k·p interpolation between the k-points): 85 s on 4 vCPUs (Intel Xeon).", "r²SCAN single point with independent-particle optics (12 atoms, 96 k-points, 1 k-point for the optics, 35 empty bands): 29 s on 4 vCPUs (Intel Xeon).", "Together these used 12 vCPU-minutes."]}}